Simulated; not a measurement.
{"formula": "Zr5BBi3", "space_group": "P6_3/mcm", "property": "plasma frequency and Fermi velocity", "method": {"name": "r²SCAN", "program": "The DFT code and BoltzTraP2 26.3.1", "known_error": "In our tests on 28 metals, its plasma frequencies missed the measured ones by 13% in the median and were mostly too high, most of all in the magnets Fe and FeSn, at 1.7 and 2.6 times the measured."}, "notes": ["BoltzTraP2 interpolated the bands from 324 irreducible k-points. The sums over the Fermi surface are at 300 K, without spin–orbit coupling. The plasma frequency is Drude's, unscreened. All electrons are taken to have one mean free path λ, which isn't calculated. Correlations that make electrons heavier are left out."], "structure": {"cell": {"a": 8.677, "c": 5.877}, "sites": [["Zr", "4d", "1/3", "2/3", 0], ["Zr", "6g", 0.2267, 0, 0.25], ["B", "2b", 0, 0, 0], ["Bi", "6g", 0.6013, 0, 0.25]], "relaxed_in": "r²SCAN", "starting_structure": "a calculated one from the Alexandria database"}, "values": {"plasma_frequency_eV": 2.27, "rms_fermi_velocity_1e5_m_per_s": 3.69, "resistivity_times_mean_free_path_1e-16_ohm_m2": 37.5, "lowest_plasma_frequency_eV": 1.94, "highest_plasma_frequency_eV": 2.81, "resistivity_times_mean_free_path_along_best_axis_1e-16_ohm_m2": 24.6, "resistivity_times_mean_free_path_along_worst_axis_1e-16_ohm_m2": 50.8}, "ground_state": {"method": "r²SCAN", "program": "dft", "energy_above_hull_meV_per_atom": 0, "magnetic_order": "none"}, "notes_on_the_results": {"notes": ["The plasma frequency is 1.94 eV in the ab plane and 2.81 along c, with a root mean square of 2.27. On their own k-mesh, these sums have 0.31 states per eV and atom at the Fermi level.", "The resistivity times λ is 50.8 × 10⁻¹⁶ Ω m² in the ab plane and 24.6 along c, with a harmonic mean of 37.5."]}, "run_times": {"this_property": ["r²SCAN single point with band energies, 7 runs (18 atoms, 175 k-points): from 13 s (bands at 30 k-points) to 46 s (bands at 320 k-points) on 16 vCPUs (AMD EPYC), summing to 3.6 min.", "BoltzTraP2, band interpolation and Boltzmann transport, 4 runs (18 atoms): from 2 s (8 bands, 30 irreducible k-points) to 4 s (9 bands, 324 irreducible k-points) on 4 vCPUs (Intel Xeon), summing to 12 s.", "Together these used 59 vCPU-minutes."]}}